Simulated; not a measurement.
{"fragment": "SiF3I", "formula": "SiF3I", "face": "CoSi₂(110)", "about": "Part of a network of reactions for the thermal atomic layer deposition of CoSi2 on itself. The slab was cut from the crystal at rev-vdW-DF2's lattice (a = 5.349 Å), and is 7.6 Å thick, with its lowest 60% of atoms held and Co and Si outermost. In rev-vdW-DF2 its surface energy is 16% above that of the lowest face that was tried, (111), at chemical potentials midway between those of the film's equilibria with its two neighbouring solids. In rev-vdW-DF2's tests of this slab with Cl, CO and an adatom, a finer k-mesh than the energies' moved an energy of adsorption by up to 0.03 eV (1.8%), a wider cell (where the site was the same) by 0.02 eV (1.3%), and more held layers by 0.03 eV (1.8%), where the percentages are of those energies' mean size.", "method": "Plane-wave PAW DFT. rev-vdW-DF2 made the structures and vibrations, from starts that learned potentials proposed, and r²SCAN+rVV10, optB88-vdW and RPBE are single points on those structures. optB88-vdW is close kin to rev-vdW-DF2, so their agreement shows little, and RPBE has no dispersion, so it binds large fragments too weakly. A star marks what is adsorbed. Each fragment is alone in its cell on a clean face, where a film that grows is crowded and rough. Energies are electronic, with no zero-point energy unless they say so. The slab is Co30Si60, with its lowest 54 atoms held, in a cell of 1.21 nm² by 27.5 Å, with a dipole correction. Its k-mesh is 2×2 shifted for structures and 3×3 shifted for energies, which are extrapolated from a Gaussian smearing of 0.2 eV. Each energy had a search for lower electronic states. rev-vdW-DF2's also tested for a magnet, and the other methods have spin only where it found one. Free molecules and solids were relaxed in rev-vdW-DF2 too, in cells and meshes of their own, and each method has one cutoff for them and the slab. Atoms count as bonded within 1.22 times the sum of their covalent radii plus 0.1 Å, and hollows of different stacking aren't told apart. Wavenumbers are with the slab held still, so by the reduced mass the stretch of a bond to one of its atoms is too low, by up to about half where that atom is much the lighter.", "search": "The learned potential PET-MAD relaxed 112 starts, which were made by bringing the free molecule down onto the face, so a form that lies behind a barrier isn't among them. It then tried 96 changes to the lowest. Another learned potential relaxed 144 more starts. DFT relaxed 5 of the proposed structures.", "known_errors": ["Against 9 binding energies of H, O and small molecules on Ru, Rh and Ir, derived from measurements, the mean absolute error was 0.33 eV (29% of the mean size) in rev-vdW-DF2, 0.49 (43%) in r²SCAN+rVV10, 0.33 (29%) in optB88-vdW and 0.29 (25%) in RPBE. In rev-vdW-DF2, all of them were too strong. RPBE's error is mostly that of NH₃ and two alkanes, which it binds too weakly or not at all. In rev-vdW-DF2, 7 differences between them of over 0.2 eV (0.61 on average) were 25% off, and 100% had the right sign. So rev-vdW-DF2 missed our pass mark (0.2 eV and 25%, with differences under 50% off and 85% right in sign). Trends between faces are barely tested. No measured case had a halogen, a precursor or a large ligand, or was on Mo or a compound.", "A random 75 early fragments were searched again, about three times as hard and from another seed. In rev-vdW-DF2 that found a state over 0.1 eV lower (3% of a mean formation energy) in 6 of them, by at most 0.8 eV. The larger ones among them had had about 50 to 65 starts on PET-MAD, where later ones have 112."], "adsorption_energy_eV": {"reaction": "SiF3I(g) → SiF3I*", "rev-vdW-DF2": -0.5, "r²SCAN+rVV10": -0.57, "optB88-vdW": -0.59, "RPBE": 0.11, "range": "0.70 eV, 158% of their mean size (0.09 eV without RPBE)", "signs": "differ, but only by RPBE's"}, "formation_energy_eV": {"reaction": "3 HF(g) + SiH4(g) + HI(g) → SiF3I* + 4 H2(g)", "rev-vdW-DF2": -4.93, "r²SCAN+rVV10": -5.3, "optB88-vdW": -5.18, "RPBE": -3.87, "range": "1.43 eV, 30% of their mean size (0.37 eV without RPBE)", "signs": "agree"}, "desorption": {"about": "Whole, by detailed balance with an ideal gas, assuming that every collision sticks with no barrier, on 15 sites a nm². It may react sooner. The adsorbate's atoms vibrate harmonically on a rigid slab, with imaginary modes and those under 50 cm⁻¹ raised to that, which understates the entropy of what is loosely bound.", "°C": [200, 300, 400], "rev-vdW-DF2_zero_point_change_on_adsorbing_eV": 0.01, "free_energy_of_adsorption_at_10_Pa_eV": {"rev-vdW-DF2": [0.72, 0.96, 1.2], "r²SCAN+rVV10": [0.66, 0.9, 1.14], "optB88-vdW": [0.64, 0.88, 1.12]}, "log10_rate_constant_per_s": {"rev-vdW-DF2": [11.4, 12.2, 12.7], "r²SCAN+rVV10": [10.7, 11.6, 12.2], "optB88-vdW": [10.6, 11.4, 12.0], "range": [0.8, 0.8, 0.7]}, "unbound_at_this_structure_or_too_weakly_bound_for_a_rate_in": ["RPBE"]}, "in_rev-vdW-DF2": {"bonded": "I to 1 Co", "bonds_to_the_slab_Å": {"I5–Co(s)": [2.73]}, "own_bonds_Å": {"F1–Si2": 1.58, "Si2–F3": 1.58, "Si2–F4": 1.58, "Si2–I5": 2.44}, "bader_charge_e": 0.04, "bader_charges_e": {"F1": -0.83, "Si2": 2.97, "F3": -0.85, "F4": -0.84, "I5": -0.4}, "work_function_eV": {"clean": 5.09, "with_it": 4.81}, "d_band_centre_of_the_bonded_atoms_when_clean_eV": -1.17, "largest_move_of_a_slab_atom_Å": 0.14, "wavenumbers_cm-1": "15 24 31 36 41 62 158 161 212 297 302 433 800 950 951", "poses_and_their_eV_above_it_on_the_structures_mesh": [["I to 1 Co", 0.0], ["no bond to the slab", 0.27]], "structure_Å": "F1 0.00 0.00 5.36; Si2 0.10 -0.21 3.79; F3 0.90 1.00 3.17; F4 0.89 -1.55 3.51; I5 -2.16 -0.31 2.85; Co(s) -1.88 -0.30 0.13"}, "run_times": ["a search for a fragment's poses with the learned potential PET-MAD (95 atoms): 1,052 s on 16 vCPUs (AMD EPYC).", "relaxations with a learned potential, and not DFT (95 atoms): 20 s on one shared H100.", "rev-vdW-DF2 relaxation of a slab, 6 runs (90 to 95 atoms): 25 to 314 s each on 16 vCPUs (AMD EPYC, Intel Xeon).", "rev-vdW-DF2 single point on a slab, with a search for lower electronic states, 3 runs (90 to 95 atoms): 54 to 689 s each on 16 vCPUs (Intel Xeon).", "r²SCAN+rVV10 single point on a slab, with a search for lower electronic states, 2 runs (90 to 95 atoms): 240 to 262 s each on 16 vCPUs (Intel Xeon).", "optB88-vdW single point on a slab, with a search for lower electronic states, 2 runs (90 to 95 atoms): 67 to 86 s each on 16 vCPUs (AMD EPYC).", "RPBE single point on a slab, with a search for lower electronic states, 2 runs (90 to 95 atoms): 65 to 117 s each on 16 vCPUs (AMD EPYC, Intel Xeon).", "rev-vdW-DF2 force constants of an adsorbate by finite differences in the DFT code (95 atoms): 477 s on 16 vCPUs (Intel Xeon)."]}